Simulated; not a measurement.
{"formula": "Mg3Sb2", "space_group": "P-3m1", "property": "relaxed structure and ground state", "method": {"name": "vdW-DF3-opt2", "program": "VASP 6.6.1", "in_general": "The crystal is relaxed with density functional theory in VASP, a plane-wave PAW code, using vdW-DF3-opt2, a nonlocal van der Waals functional, with spin. DFT starts from a learned potential's guess (PET-MAD or PET-OMat) where that lies near the starting structure, and from the starting structure too where the guess goes far. A few collinear magnetic orders are tried wherever a moment survives, and the relaxation keeps the starting symmetry unless such an order lowers it. All this is at 0 K, for perfectly ordered crystals, without zero-point energy, spin–orbit coupling or a Hubbard U. VASP gives the energies, forces and stresses, and our own optimiser moves the atoms and the cell, with the stress corrected for the finite cutoff."}, "structure": {"cell": {"a": 4.563, "c": 7.243}, "sites": [["Mg", "1a", 0, 0, 0], ["Mg", "2d", "1/3", "2/3", 0.3683], ["Sb", "2d", "1/3", "2/3", 0.7742]], "relaxed_in": "vdW-DF3-opt2", "starting_structure": "a measured one from the Crystallography Open Database", "before_relaxation": {"space_group": "P-3m1", "cell": {"a": 4.573, "c": 7.229}, "sites": [["Mg", "1a", 0, 0, 0], ["Mg", "2d", "1/3", "2/3", 0.37], ["Sb", "2d", "1/3", "2/3", 0.765]]}}, "values": {"volume_Å3_per_atom": 26.11, "density_g_per_cm3": 4.02, "formation_energy_eV_per_atom": -0.4, "band_gap_eV": 0.14, "least_direct_gap_eV": 1.1, "magnetic_order": "none"}, "measured": ["Measured at an unlisted temperature: a = 4.573 Å and c = 7.229 Å (Zeitschrift für Physikalische Chemie, Abteilung B: Chemie der Elementarprozesse, Aufbau der Materie 21, 138, 1933; COD 1539534). Cells that old were often given in kX units, and so may be 0.2% too short. The relaxed volume is 0.2% smaller. In the measured cell, the relaxed fractional coordinates put every atom within 0.07 Å of its measured place."], "notes_on_the_results": {"notes": ["Relaxed Mg₃Sb₂: space group P-3m1, 5 atoms in the primitive cell, 26.11 Å³ per atom, 4.02 g/cm³", "Neighbours: Mg1 has 6 Sb at 3.10 Å [octahedron, angles 85 to 95°]. Mg2 has 4 Sb (3 at 2.83 and 1 at 2.94 Å) and 3 Mg at 3.25 Å. Sb has 7 Mg (3 at 2.83, 1 at 2.94 and 3 at 3.10 Å).", "Formation energy: −0.400 eV per atom, from hcp Mg (space group P6_3/mmc) and rhombohedral Sb (space group R-3m).", "Magnetism: no moments survive from a start with parallel spins.", "Band gap (vdW-DF3-opt2): 0.14 eV, indirect, from Γ to a point near k = (0.42, 0, 0.34). The least direct gap is 1.10 eV, at Γ. Here k is in the reciprocal axes of the conventional cell."]}, "run_times": {"this_calculation": ["VASP, vdW-DF3-opt2 single point, 2 runs (5 atoms): 32 s (48 k-points, spin-polarised, light settings) and 39 s (196 k-points) on 16 vCPUs.", "The learned potential PET-OMat, finite-difference Hessian to precondition DFT's relaxation, 2 runs (5 atoms): 12 to 14 s each on 4 vCPUs (Intel Xeon).", "VASP, vdW-DF3-opt2 relaxation, 2 runs (5 atoms, 3 steps): 31 s (100 k-points) and 82 s (196 k-points) on 16 vCPUs.", "VASP, vdW-DF3-opt2 single point with band energies (5 atoms, 196 k-points, bands at 186 k-points): 94 s on 16 vCPUs (Intel Xeon).", "Together these used 76 vCPU-minutes."]}}